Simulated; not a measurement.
{"formula": "Bi(HSeO3)(SeO3)", "space_group": "Cmc2_1", "property": "Raman spectrum", "method": {"name": "harmonic modes at Γ, from force constants by displacements in r²SCAN+rVV10, and Born charges and Raman tensors by perturbation theory in r²SCAN, with Placzek's formula for a powder's areas at 532 nm and 300 K, off resonance", "program": "The DFT code, with our own scripts for the modes, their symmetries and their areas", "known_error": "In our tests on 40 insulators, half of 110 measured Raman lines were met within 1.4%, and nine in ten within 7%; the line of largest area was the one that is measured strongest in 8 of 10 crystals (whose spectra we took from memory), and no efficiency was set against a measured one."}, "notes": ["Strongest means of largest area. Widths aren't calculated, and a narrow line may stand taller.", "Only a few kinds of bond are examined in naming a mode's motion, so it may also stretch others.", "Polar modes are given at their transverse frequencies, with only the Raman area that is scattered within about 15 cm⁻¹ of those. Their longitudinal and oblique waves scatter at other frequencies, and are left out of the lines, the total and the shares.", "The vibrations are calculated without spin–orbit coupling, which can shift them with such heavy atoms.", "Stability away from Γ wasn't calculated.", "The remaining notes are on the crystal's structure and ground state.", "Without spin–orbit coupling, a wide gap in r²SCAN+rVV10 of an oxide of Bi is typically within about 10% of the measured edge of absorption.", "With spin–orbit coupling a gap in r²SCAN+rVV10 is usually too narrow, so it needn't be nearer the real one than the gap without."], "caution": "Some of these results are doubtful; see the notes after them.", "structure": {"cell": {"a": 5.704, "b": 6.706, "c": 17.17}, "sites": [["Bi", "4a", 0, -0.0634, 0], ["H", "4a", 0, 0.2844, 0.2859], ["Se", "4a", 0, 0.3576, 0.1072], ["Se", "4a", 0, 0.5528, 0.3684], ["O", "4a", 0, 0.2602, 0.0119], ["O", "4a", 0, 0.4268, 0.2756], ["O", "8b", 0.2289, 0.4317, 0.4084], ["O", "8b", 0.2296, 0.4848, 0.5952]], "relaxed_in": "r²SCAN+rVV10", "starting_structure": "a calculated one from the Materials Cloud three-dimensional crystals database, as copied in the data set Massive Atomic Diversity"}, "values": {"lines_allowed_by_symmetry": 57, "strongest_line_cm-1": 580, "strongest_line_percent_of_area": 18, "strongest_line_efficiency_1e-9_per_cm_per_sr": 230, "total_efficiency_1e-9_per_cm_per_sr": 1300, "lines": [{"frequency_cm-1": 6, "symmetry": "A2", "area_percent_of_strongest": null, "kinetic_energy_and_motion": "Bi 47%, Se 33%, O 20%"}, {"frequency_cm-1": 11, "symmetry": "A1", "area_percent_of_strongest": null, "kinetic_energy_and_motion": "Bi 50%, Se 31%, O 19%"}, {"frequency_cm-1": 38, "symmetry": "B2", "area_percent_of_strongest": null, "kinetic_energy_and_motion": "Bi 49%, Se 31%, O 20%"}, {"frequency_cm-1": 58, "symmetry": "A1", "area_percent_of_strongest": 2, "kinetic_energy_and_motion": "Se 52%, O 42%; shifts HSeO₃ groups"}, {"frequency_cm-1": 62, "symmetry": "B2", "area_percent_of_strongest": "<1", "kinetic_energy_and_motion": "Se 47%, O 40%"}, {"frequency_cm-1": 68, "symmetry": "A2", "area_percent_of_strongest": 1, "kinetic_energy_and_motion": "O 87%; turns HSeO₃ groups"}, {"frequency_cm-1": 71, "symmetry": "B1", "area_percent_of_strongest": 2, "kinetic_energy_and_motion": "O 72%, Bi 17%; turns HSeO₃ groups"}, {"frequency_cm-1": 82, "symmetry": "B1", "area_percent_of_strongest": 2, "kinetic_energy_and_motion": "O 69%, Bi 18%"}, {"frequency_cm-1": 83, "symmetry": "A2", "area_percent_of_strongest": 12, "kinetic_energy_and_motion": "O 54%, Bi 26%, Se 20%"}, {"frequency_cm-1": 107, "symmetry": "A1", "area_percent_of_strongest": 15, "kinetic_energy_and_motion": "Se 52%, O 27%, Bi 21%; shifts HSeO₃ groups"}, {"frequency_cm-1": 107, "symmetry": "B2", "area_percent_of_strongest": 2, "kinetic_energy_and_motion": "Se 57%, O 26%, Bi 17%; shifts HSeO₃ groups"}, {"frequency_cm-1": 107, "symmetry": "A2", "area_percent_of_strongest": 1, "kinetic_energy_and_motion": "O 65%, Se 29%"}, {"frequency_cm-1": 109, "symmetry": "B1", "area_percent_of_strongest": "<1", "kinetic_energy_and_motion": "O 67%, Se 27%"}, {"frequency_cm-1": 111, "symmetry": "B2", "area_percent_of_strongest": 1, "kinetic_energy_and_motion": "Se 41%, O 36%, Bi 22%; shifts SeO₃ groups"}, {"frequency_cm-1": 118, "symmetry": "A1", "area_percent_of_strongest": 34, "kinetic_energy_and_motion": "Se 39%, O 32%, Bi 29%; shifts SeO₃ groups"}, {"frequency_cm-1": 124, "symmetry": "B1", "area_percent_of_strongest": 1, "kinetic_energy_and_motion": "O 60%, Se 25%"}, {"frequency_cm-1": 126, "symmetry": "A2", "area_percent_of_strongest": "<1", "kinetic_energy_and_motion": "O 59%, Se 27%"}, {"frequency_cm-1": 169, "symmetry": "B1", "area_percent_of_strongest": 3, "kinetic_energy_and_motion": "O 72%, Se 23%; turns HSeO₃ groups"}, {"frequency_cm-1": 174, "symmetry": "A2", "area_percent_of_strongest": 1, "kinetic_energy_and_motion": "O 77%, Se 19%; turns HSeO₃ groups"}, {"frequency_cm-1": 180, "symmetry": "B2", "area_percent_of_strongest": 15, "kinetic_energy_and_motion": "O 44%, Se 34%, Bi 18%"}, {"frequency_cm-1": 181, "symmetry": "A1", "area_percent_of_strongest": 62, "kinetic_energy_and_motion": "O 59%, Se 22%"}, {"frequency_cm-1": 190, "symmetry": "A1", "area_percent_of_strongest": 11, "kinetic_energy_and_motion": "Se 54%, Bi 30%, O 16%"}, {"frequency_cm-1": 195, "symmetry": "B2", "area_percent_of_strongest": "<1", "kinetic_energy_and_motion": "Se 41%, Bi 28%, O 28%"}, {"frequency_cm-1": 213, "symmetry": "A2", "area_percent_of_strongest": 10, "kinetic_energy_and_motion": "H 81%, O 18%; bends HSeO₃ groups"}, {"frequency_cm-1": 217, "symmetry": "B1", "area_percent_of_strongest": "<1", "kinetic_energy_and_motion": "H 81%, O 18%; bends HSeO₃ groups"}, {"frequency_cm-1": 278, "symmetry": "B1", "area_percent_of_strongest": "<1", "kinetic_energy_and_motion": "O 83%; turns SeO₃ groups"}, {"frequency_cm-1": 278, "symmetry": "A2", "area_percent_of_strongest": 3, "kinetic_energy_and_motion": "O 81%; turns SeO₃ groups"}, {"frequency_cm-1": 311, "symmetry": "A1", "area_percent_of_strongest": 15, "kinetic_energy_and_motion": "O 86%"}, {"frequency_cm-1": 319, "symmetry": "B2", "area_percent_of_strongest": 1, "kinetic_energy_and_motion": "O 87%"}, {"frequency_cm-1": 344, "symmetry": "A1", "area_percent_of_strongest": 8, "kinetic_energy_and_motion": "O 91%; bends HSeO₃ groups"}, {"frequency_cm-1": 349, "symmetry": "B2", "area_percent_of_strongest": 1, "kinetic_energy_and_motion": "O 91%; bends HSeO₃ groups"}, {"frequency_cm-1": 353, "symmetry": "B1", "area_percent_of_strongest": "<1", "kinetic_energy_and_motion": "O 88%; bends SeO₃ groups"}, {"frequency_cm-1": 355, "symmetry": "A2", "area_percent_of_strongest": "<1", "kinetic_energy_and_motion": "O 86%; bends SeO₃ groups"}, {"frequency_cm-1": 382, "symmetry": "A2", "area_percent_of_strongest": "<1", "kinetic_energy_and_motion": "O 88%; bends HSeO₃ groups"}, {"frequency_cm-1": 383, "symmetry": "B1", "area_percent_of_strongest": 1, "kinetic_energy_and_motion": "O 88%; bends HSeO₃ groups"}, {"frequency_cm-1": 410, "symmetry": "A1", "area_percent_of_strongest": 45, "kinetic_energy_and_motion": "O 85%; bends SeO₃ groups"}, {"frequency_cm-1": 414, "symmetry": "B2", "area_percent_of_strongest": 14, "kinetic_energy_and_motion": "O 85%; bends SeO₃ groups"}, {"frequency_cm-1": 418, "symmetry": "A1", "area_percent_of_strongest": 16, "kinetic_energy_and_motion": "O 75%, Se 20%; bends HSeO₃ groups"}, {"frequency_cm-1": 423, "symmetry": "B2", "area_percent_of_strongest": 3, "kinetic_energy_and_motion": "O 75%, Se 19%; bends HSeO₃ groups"}, {"frequency_cm-1": 518, "symmetry": "A1", "area_percent_of_strongest": 35, "kinetic_energy_and_motion": "O 88%; bends SeO₃ groups"}, {"frequency_cm-1": 528, "symmetry": "B2", "area_percent_of_strongest": 3, "kinetic_energy_and_motion": "O 91%; bends SeO₃ groups"}, {"frequency_cm-1": 580, "symmetry": "A1", "area_percent_of_strongest": 100, "kinetic_energy_and_motion": "O 82%, Se 17%; stretches Se–O"}, {"frequency_cm-1": 622, "symmetry": "B2", "area_percent_of_strongest": 7, "kinetic_energy_and_motion": "O 78%, Se 20%; stretches Se–O"}, {"frequency_cm-1": 645, "symmetry": "A1", "area_percent_of_strongest": 5, "kinetic_energy_and_motion": "O 84%, Se 15%; stretches Se–O antisymmetrically"}, {"frequency_cm-1": 649, "symmetry": "B2", "area_percent_of_strongest": "<1", "kinetic_energy_and_motion": "O 85%; stretches Se–O antisymmetrically"}, {"frequency_cm-1": 699, "symmetry": "A2", "area_percent_of_strongest": 26, "kinetic_energy_and_motion": "O 83%, Se 17%; stretches Se–O antisymmetrically"}, {"frequency_cm-1": 699, "symmetry": "B1", "area_percent_of_strongest": 2, "kinetic_energy_and_motion": "O 83%, Se 17%; stretches Se–O antisymmetrically"}, {"frequency_cm-1": 728, "symmetry": "B1", "area_percent_of_strongest": 5, "kinetic_energy_and_motion": "O 81%, Se 19%; stretches Se–O antisymmetrically"}, {"frequency_cm-1": 728, "symmetry": "A2", "area_percent_of_strongest": "<1", "kinetic_energy_and_motion": "O 81%, Se 19%; stretches Se–O antisymmetrically"}, {"frequency_cm-1": 795, "symmetry": "A1", "area_percent_of_strongest": 13, "kinetic_energy_and_motion": "O 90%; stretches Se–O symmetrically"}, {"frequency_cm-1": 808, "symmetry": "B2", "area_percent_of_strongest": 11, "kinetic_energy_and_motion": "O 90%; stretches Se–O symmetrically"}, {"frequency_cm-1": 831, "symmetry": "A1", "area_percent_of_strongest": 51, "kinetic_energy_and_motion": "O 89%; stretches Se–O symmetrically"}, {"frequency_cm-1": 838, "symmetry": "B2", "area_percent_of_strongest": 12, "kinetic_energy_and_motion": "O 89%; stretches Se–O symmetrically"}, {"frequency_cm-1": 1041, "symmetry": "A1", "area_percent_of_strongest": 4, "kinetic_energy_and_motion": "H 89%; bends HSeO₃ groups"}, {"frequency_cm-1": 1049, "symmetry": "B2", "area_percent_of_strongest": "<1", "kinetic_energy_and_motion": "H 89%; bends HSeO₃ groups"}, {"frequency_cm-1": 3696, "symmetry": "A1", "area_percent_of_strongest": 7, "kinetic_energy_and_motion": "H 94%; stretches O–H"}, {"frequency_cm-1": 3696, "symmetry": "B2", "area_percent_of_strongest": "<1", "kinetic_energy_and_motion": "H 94%; stretches O–H"}], "optical_modes_by_where_symmetry_allows_them": {"Raman": "12A2", "Raman and infrared": "17A1 + 11B1 + 17B2"}, "mean_electronic_permittivity": 3.33}, "ground_state": {"method": "r²SCAN+rVV10", "program": "dft", "energy_above_hull_meV_per_atom": 49, "magnetic_order": "none"}, "notes_on_the_results": {"notes": ["Its lines under 50 cm⁻¹ aren't counted among the strongest, in the shares or in the efficiencies. They lie close to the laser's own line, and their areas go nearly as the inverse square of an unsure frequency. As calculated, and in percent of the strongest line above 50 cm⁻¹, those areas are under 1 at 6, 18 at 11 and 2 at 38 cm⁻¹.", "In the vibration at 580 cm⁻¹, with the largest move of an atom taken as 0.1 Å, the first-order changes of length include −0.01 to +0.12 Å for Se–O (1.68 to 1.80 Å long, and changing most at 1.80) and −0.04 to +0.01 Å for Bi–O (2.18 to 2.38 Å long, and changing most at 2.18).", "For the three strongest lines above 50 cm⁻¹, the sites with at least 15% of the kinetic energy are: O2 (62%), O1 (17%) and Se2 (16%) in the A1 line at 580 cm⁻¹; O2 (38%) and O3 (17%) in the A1 line at 181 cm⁻¹; O3 (71%) in the A1 line at 831 cm⁻¹. An element's sites are numbered in the structure's order.", "The lowest frequency is too near zero to tell whether the crystal would distort, since for such a vibration a real one under 20 cm⁻¹ can't be told from an imaginary one.", "The remaining notes are on the crystal's structure and ground state.", "The crystal's relaxation moved far from the starting structure.", "Another structure of this formula, in space group Cc, lies 22 meV per atom below the crystal."]}, "run_times": {"this_property": ["r²SCAN+rVV10 finite-difference Γ-point phonons with their ground state (20 atoms, 32 k-points): 2.2 min on 16 vCPUs (AMD EPYC).", "r²SCAN DFPT permittivity and Born charges with their ground state (20 atoms, 32 k-points, further k-points of its own for the field's response): 16 s on 16 vCPUs (AMD EPYC).", "r²SCAN DFPT Raman tensors and χ⁽²⁾ with their ground state (20 atoms, 16 k-points, 72-point k-mesh for the density and further k-points of its own for the field's response): 2.4 min on 16 vCPUs (AMD EPYC).", "Together these used 78 vCPU-minutes."]}}